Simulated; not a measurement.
{"formula": "TaFeGe", "space_group": "P-62m", "property": "relaxed structure and formation energy", "method": {"name": "r²SCAN", "program": "dft", "known_error": "On magnetic metals in our tests, it missed measured formation enthalpies by 0.08 eV per atom and volumes by 2% on average. Its competing phases and elements may have used any of our builds. Put on one zero, their energies agreed within 0.13 meV per atom in nine of ten, but about one magnetic run in fifty ended in another state."}, "notes": ["A learned potential took the relaxation's first steps, and DFT finished it. No distortion of lower symmetry was looked for, except any that an order of spins or orbitals brings, so the crystal may be unstable against one.", "The values with spin–orbit coupling rest on a further run, with no atom moved and the spins started along c. All the others leave it out.", "The hull is built from a list of measured and predicted phases of these elements, in the same method. Most of those were relaxed by a learned potential and then loosely by DFT, which in a few left the potential's cell as it was.", "In our tests the cohesive energies of 22 transition metals missed by 0.4 eV per atom on average, and a compound carries its elements' errors in proportion.", "The states at the Fermi level are averaged over about 0.1 eV.", "A label such as Ge1 counts that element's sites, in the structure's order.", "The formation energy is relative to bcc Ta, ferromagnetic bcc Fe and diamond Ge.", "r²SCAN puts the magnetic metals Cr, Fe and Co too low in energy beside many of their compounds, so one that has been made can seem unstable, most of all where that element is among its competing phases. In our tests, the formation energies of CoSb, Co₂P, Zr₂Co, HfCo₂, FeGe, FeSi and Cr₃Si lay about 0.1 to 0.2 eV per atom above measured ones, but those of Pt's alloys with Cr or Fe (CrPt₃, FePt, FePt₃ and Fe₃Pt) lay about as far below.", "r²SCAN can give a metal moments that are too large, or that the real one lacks, and can choose the wrong order."], "caution": "Some of these results are doubtful; see the notes after them.", "structure": {"cell": {"a": 6.51, "c": 3.533}, "sites": [["Ta", "3f", 0.4092, 0, 0], ["Fe", "3g", 0.7454, 0, 0.5], ["Ge", "1a", 0, 0, 0], ["Ge", "2d", "1/3", "2/3", 0.5]], "relaxed_in": "r²SCAN", "before_relaxation": {"source": "a calculated one from the Alexandria database", "space_group": "P-62m", "cell": {"a": 6.515, "c": 3.537}, "sites": [["Ta", "3f", 0.4103, 0, 0], ["Fe", "3g", 0.7468, 0, 0.5], ["Ge", "1a", 0, 0, 0], ["Ge", "2d", "1/3", "2/3", 0.5]]}}, "values": {"formation_energy_eV_per_atom": -0.271, "energy_above_hull_meV_per_atom": 0, "cohesive_energy_eV_per_atom": 5.77, "band_gap_eV": 0.0, "states_at_fermi_level_per_eV_per_atom": 0.46, "unenhanced_sommerfeld_coefficient_mJ_per_K2_per_mol_of_atoms": 1.09, "density_g_per_cm3": 11.89, "volume_Å3_per_atom": 14.41, "magnetic_order": "antiferromagnetic", "kind_of_order_is_decided_in_this_method": true, "net_moment_μB_per_formula_unit": 0.0, "formation_energy_with_spin_orbit_eV_per_atom": -0.271, "band_gap_with_spin_orbit_eV": 0.0, "states_at_fermi_level_with_spin_orbit_per_eV_per_atom": 0.46, "dimensions_of_bonding": 3, "is_polar": false, "nearest_neighbours_Å": {"Fe–Ge": 2.42, "Ta–Ge": 2.65}, "neighbours": {"Ta": "5 Ge (4 at 2.65 and 1 at 2.66 Å), 6 Fe (2 at 2.81 and 4 at 2.92 Å) and 4 Ta at 3.41 Å", "Fe": "4 Ge (2 at 2.42 and 2 at 2.47 Å), 6 Ta (2 at 2.81 and 4 at 2.92 Å) and 2 Fe at 2.87 Å", "Ge1": "6 Fe at 2.42 Å and 3 Ta at 2.66 Å", "Ge2": "3 Fe at 2.47 Å and 6 Ta at 2.65 Å"}, "shortest_distances_of_other_pairs_Å": {"Ge–Ge": 3.53}, "lowest_mixture_of_other_formulas": [{"formula": "Ta5Ge3", "space_group": "I4/mcm", "share_of_atoms": 0.533, "formation_energy_eV_per_atom": -0.418, "structure_is_from": "our own calculations"}, {"formula": "Fe3Ge", "space_group": "Pm-3m", "share_of_atoms": 0.444, "formation_energy_eV_per_atom": -0.075, "structure_is_from": "the Materials Project"}, {"formula": "Ge", "share_of_atoms": 0.022}], "energy_above_that_mixture_meV_per_atom": -15}, "notes_on_the_results": {"notes": ["Another structure of this formula, one from the Materials Project in space group Pnma, lies 4 meV per atom below the crystal, which counts as a tie, and has nearly the same volume.", "The relaxed crystal is itself among the listed phases, one built by analogy with a form of TaMnGe.", "A non-collinear magnetic order, of which none was calculated, is likely to be lower.", "In its magnetic order, a distortion shifts atoms by up to 0.03 Å, which is averaged out in the structure that is given."]}, "run_times": {"relaxation_and_ground_state": ["The learned potential PET-OMat, first guess at the structure, which DFT may not use (9 atoms): 6 s on 4 vCPUs (AMD EPYC).", "r²SCAN single point, 14 runs: from 15 s (9 atoms, 270 k-points, light settings) to 73 s (9 atoms, 896 k-points, spin-polarised) on 4 vCPUs (Intel Xeon), summing to 8.7 min.", "r²SCAN single point, 13 runs (18 atoms, spin-polarised): from 11 s to 42 s (both of those: 180 k-points, light settings) on 16 vCPUs, summing to 5.8 min.", "r²SCAN relaxation, 4 runs (spin-polarised, 6 steps): from 17 s (9 atoms, 396 k-points) to 56 s (18 atoms, 162 k-points) on 16 vCPUs (Intel Xeon), summing to 2.2 min.", "r²SCAN single point, 2 runs (9 atoms, spin-polarised, light settings): 72 s (250 k-points) and 94 s (360 k-points) on 4 vCPUs (Intel Xeon).", "r²SCAN single point with band energies (18 atoms, 360 k-points, bands at 167 k-points, spin-polarised): 97 s on 16 vCPUs (Intel Xeon).", "r²SCAN single point with density of states (18 atoms, 72 k-points, 576-point k-mesh for the density of states, spin-polarised): 54 s on 16 vCPUs (Intel Xeon).", "r²SCAN+SOC single point with density of states (18 atoms, 72 k-points, 576-point k-mesh for the density of states): 2.8 min on 16 vCPUs (Intel Xeon).", "Together these used 4.3 vCPU-hours."]}}